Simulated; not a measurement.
{"formula": "NaPaN2", "space_group": "R-3m", "property": "refractive index and optical absorption", "method": {"name": "r²SCAN by independent particles, moved to HSE06's gap, without excitons, local fields, phonons or spin–orbit coupling", "program": "dft", "known_error": "In our tests on 54 crystals with direct gaps over 1.2 eV, it missed the refractive index measured below the gap by 3% on average, while Abbe numbers were about a quarter too high, and absorption near the edge was often only half the measured."}, "notes": ["If p, d or f levels of Pa form a band edge, spin–orbit coupling mixes them, which can brighten a weak or forbidden transition, though not one that parity forbids. r²SCAN misplaces the f levels of Pa, so the transitions from or to them are unreliable.", "The onsets share the error of HSE06's gap. In our three tests on gaps that end in an empty f level, HSE06 without spin–orbit coupling lay 0 to 1.1 eV above the measured optical gap.", "Coordinates of k are in the reciprocal axes of the conventional cell.", "The remaining notes are on the crystal's structure and ground state.", "Few compounds of Pa have been made, so a missing competing phase is likelier than usual.", "The gap in r²SCAN is typically 20 to 30% too narrow, by our tests.", "With spin–orbit coupling a gap in r²SCAN is usually too narrow, so it needn't be nearer the real one than the gap without."], "caution": "Some of these results are doubtful; see the notes after them.", "values": {"refractive_index_at_long_wavelengths": 2.4, "electronic_permittivity": 5.76, "refractive_index_at_589_nm": 2.51, "refractive_index_at_589_nm_by_polarisation": {"across c": 2.66, "along c": 2.21}, "birefringence_at_long_wavelengths": 0.397, "birefringence_at_589_nm": 0.449, "abbe_number": 16, "onset_of_direct_absorption_at_1_per_μm_eV": 3.94, "onset_above_band_gap_eV": 0.44, "onset_of_direct_absorption_at_10_per_μm_eV": 4.07, "direct_absorption_at_589_nm_per_μm": 0, "efficiency_of_an_ideal_solar_cell_0.5_μm_thick_by_direct_absorption_percent": 0.1}, "structure": {"cell": {"a": 3.574, "c": 16.875}, "sites": [["Na", "3a", 0, 0, 0], ["Pa", "3b", 0, 0, 0.5], ["N", "6c", 0, 0, 0.228]], "relaxed_in": "r²SCAN", "starting_structure": "a calculated one from the Open Quantum Materials Database"}, "ground_state": {"method": "r²SCAN", "program": "dft", "energy_above_hull_meV_per_atom": 0, "magnetic_order": "none"}, "notes_on_the_results": {"notes": ["Every transition is moved up by 1.06 eV, which makes the least direct gap 3.83 eV, as in HSE06. The band gap in HSE06 is 3.50 eV, and without phonons nothing is absorbed between the two.", "The transition across r²SCAN's least direct gap, at the zone-boundary point k = (0.5, 0, 0.5), is forbidden or nearly so: its Kane energy 2|p|²/m is under 0.01 eV. The first transition at that point whose mean Kane energy is 1 eV or more lies 1.61 eV higher.", "The polarisations' onsets lie close together: their spread, from where one reaches 1 per μm to where all do, is 0.01 eV.", "Up to 11 eV, the mean ε₂, smoothed by 0.1 eV, has peaks of 8.3 at 5.0 eV, 7.2 at 6.2 eV and 5.8 at 9.5 eV.", "Spin–orbit coupling, which is left out, narrows the least direct gap by 0.43 eV, and may move the onsets by as much. A solar cell's efficiency could be far from this one."]}, "run_times": {"this_property": ["HSE06 single point with band energies, 2 runs (4 atoms, 196 k-points): 18 s (bands at 1 k-point) and 36 s (bands at 5 k-points) on 16 vCPUs (Intel Xeon).", "r²SCAN single point with independent-particle optics (4 atoms, 256 k-points, 42 bands, k·p interpolation between the k-points): 20 s on 4 vCPUs (Intel Xeon).", "r²SCAN single point with independent-particle optics (4 atoms, 256 k-points, 1 k-point for the optics, 20 empty bands): 7 s on 4 vCPUs (Intel Xeon).", "Together these used 16 vCPU-minutes."]}}